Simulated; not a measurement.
{"formula": "CeSc3(BO3)4", "space_group": "R32", "property": "band gap and magnetic moments under pressure", "method": {"name": "r²SCAN+U (U = 1 eV on Ce), from cells of slightly less and more volume with the shape and atoms relaxed, at 0 K", "program": "dft", "known_error": "In our tests of r²SCAN on nine mostly stiff crystals without moments, the gap's dE/d ln V was on average 1.0 eV from the measured one and its dE/dP 7 meV per GPa, though a soft crystal's error per GPa can be many times that, and those tests say nothing of a magnet's slopes."}, "notes": ["The remaining notes are on the crystal's structure and ground state.", "In our tests on UO₂, CeO₂ and CeF₃, the gap in r²SCAN+U was about 1 to 3 eV too narrow (against the measured gaps in Chen and Kaltsoyannis, J. Phys. Chem. C 126, 11426, 2022; Lukens et al., Chemical Science, 2023; and Itoh et al., Journal of Luminescence, 2009).", "r²SCAN+U can choose the wrong magnetic order, or give one to a crystal that really has none."], "caution": "Some of these results are doubtful; see the notes after them.", "values": {"gap_slope_with_pressure_meV_per_GPa": -0.1, "gap_slope_with_log_volume_eV": 0.02, "least_direct_gap_slope_with_log_volume_eV": -0.01, "log_moment_slope_with_log_volume": 0.03, "hydrostatic_bulk_modulus_GPa": 154}, "structure": {"cell": {"a": 9.818, "c": 7.959}, "sites": [["Ce", "3a", 0, 0, 0], ["Sc", "9d", 0.4515, 0, 0], ["B", "3b", 0, 0, 0.5], ["B", "9e", 0.5503, 0, 0.5], ["O", "9e", 0.1404, 0, 0.5], ["O", "9e", 0.4101, 0, 0.5], ["O", "18f", 0.0206, 0.8082, 0.1812]], "relaxed_in": "r²SCAN+U (U = 1 eV on Ce)", "starting_structure": "a measured one from the Crystallography Open Database"}, "ground_state": {"method": "r²SCAN+U", "program": "dft", "energy_above_hull_meV_per_atom": 0, "band_gap_eV": 2.06, "magnetic_order": "ferromagnetic", "kind_of_order_is_decided_in_this_method": false}, "notes_on_the_results": {"notes": ["With 2% less and more volume (steps of 0.02 in ln V), and the shape and atoms relaxed, in the same magnetic order, the pressure changes by +3.20 and −2.96 GPa, which is a bulk modulus of 154 GPa. Each 1% of volume changes a by 0.20% and c by 0.61%.", "The r²SCAN+U gap changes by 0 meV when squeezed and by 0 meV when stretched, so dE/d ln V is 0.02 eV and dE/dP is −0.1 meV per GPa.", "The least direct gap changes by 0 meV when squeezed and by 0 meV when stretched, so its dE/d ln V is −0.01 eV and its dE/dP is 0.1 meV per GPa.", "The integral of the spin density's size, which is 0.05 μB per atom, changes by −0.06% when squeezed and by +0.06% when stretched, so d ln m/d ln V is 0.03. The net moment doesn't change.", "A slope of under 1 eV in the volume is within the method's error, so even its sign is unsure.", "The remaining notes are on the crystal's structure and ground state.", "Learned potentials relaxed some other structures of this formula and put them higher, and DFT didn't calculate them, so one may still be lower.", "The magnetic order is undecided, since the lowest states are too close to rank with confidence."]}, "run_times": {"this_property": ["r²SCAN+U relaxation in a fixed cell, 5 runs (20 atoms, 176 k-points, spin-polarised): from 60 s (2 steps) to 2.1 min (6 steps) on 16 vCPUs (AMD EPYC), summing to 7.7 min.", "r²SCAN+U single point with band energies, 3 runs (20 atoms, 176 k-points, bands at 33 k-points, spin-polarised): 32 to 38 s each on 16 vCPUs (AMD EPYC), summing to 1.8 min.", "Together these used 2.5 vCPU-hours."]}}